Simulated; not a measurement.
{"material": "LuRhGe", "space_group": "Pnma (62)", "method": "Plane-wave PAW DFT in our DFT code, on a perfect, fully ordered crystal, which may really be disordered, or stable only at another pressure or temperature. The main method, r²SCAN, relaxed it at 0 K within its space group, and searched its primitive cell for a lower electronic or magnetic state. Its Fermi surface is in r²SCAN, PBEsol, LAK (the meta-GGA of Lebeda, Aschebrock and Kümmel), HSE06 and r²SCAN with spin–orbit coupling, all from that structure and any moments, with no further search. Spin–orbit coupling is left out unless it's named. The interpolated bands were cut into sheets at a row of energies, for a thermal mean at 295 K, and Chambers's formula was summed over the electrons' semiclassical orbits on them, without magnetic breakdown. Except in any section on phonons, the scattering isn't calculated. Every state is assumed to have either the same mean free path λ or the same relaxation time, whose size then cancels from the weak-field Hall coefficient.", "definitions": "The Hall tensor R is that of E = (R B) × J, and is negative for electrons. Its mean is a third of its trace. The Hall density is 1/|eR|, from that mean, and counts the carriers only for a single round pocket. ρλ is the resistivity times an equal path, and its mean is that of the mean conductivity. The Hall mobility is the size of the mean R over the mean resistivity, so in an anisotropic metal it mixes directions. It's left out where the anisotropy is extreme, or puts it above the mobility for every choice of axes. The ballistic conductance is per area of the named plane. x lies along a, y in the plane of a and b, and z at right angles to both.", "tests": "Our tests, as shares of a Hall tensor's largest component (or of 0.5e-10 m³/C, if that is more), for assumed scattering: in the main method, finer meshes and sheets moved about 4,000 metals' tensors at 0 K by a median 0.3%, about one in 100 by over 10%, and the worst by 56%. Our own sum over the triangles stands in for the orbits where the usual sheets failed, where ρλ differs over tenfold between directions, or where the tensors at 0 and 295 K lie very far apart. In PBEsol, VASP with BoltzTraP2 repeated 131 cells of up to 8 atoms within a median 2.5% for equal paths and 5% for equal times, though a tenth were over about 20% off, and the worst 73%. The finer settings moved the mean transverse magnetoresistance at 100 T nm by a median 0.3% of itself and up to 20%, where it's over 0.001%. HSE06's k-mesh is twice as coarse as the others', and neither it nor the phonons' meshes were tested.", "lab_check": "Our Hall coefficients missed their lab check, which was fixed beforehand for equal paths. In 15 nonmagnetic compounds at room temperature, two of them silicides and none an aluminide, the main method's differed from the measured ones by a median 59%, with one sign wrong, and 5 of 14 elements' signs were wrong too. For equal times the compounds' differed by 57%, with no sign wrong. With the phonons' own scattering they differed by 39%, with no sign wrong, in the 14 that gave a value. Most of the measurements are of films or were read off figures, and three doubtful ones were left out. Other studies of three of our worst misses, which we looked for only afterwards, differ from those used by up to tenfold and lie nearer to ours, so these figures may overstate our errors up to twofold.", "series": ["Crystals in Pnma with 4 Ge, 4 Rh and 4 X in the primitive cell: Hall coefficients", "Crystals in Pnma with 4 Ge, 4 Lu and 4 X in the primitive cell: Hall coefficients"], "doubts": ["Some of these results are doubtful; see the notes after them."], "with_the_phonons'_scattering": "Its phonons weren't calculated, so its stability is unchecked too.", "Hall_coefficient_at_295_K_for_assumed_scattering_1e-10_m3_C": {"r²SCAN": {"equal_mean_free_paths": {"field along a": 3.47, "field along b": 2.01, "field along c": -5.17, "mean": 0.107}, "equal_relaxation_times": {"field along a": 3.47, "field along b": 2.29, "field along c": -3.01, "mean": 0.916}}, "PBEsol": {"equal_mean_free_paths": {"field along a": 3.4, "field along b": 2.06, "field along c": -4.72, "mean": 0.246}, "equal_relaxation_times": {"field along a": 2.67, "field along b": 2.1, "field along c": -3.23, "mean": 0.516}}, "LAK": {"equal_mean_free_paths": {"field along a": 3.46, "field along b": 2.15, "field along c": -5.41, "mean": 0.069}, "equal_relaxation_times": {"field along a": 3.65, "field along b": 2.42, "field along c": -2.98, "mean": 1.03}}, "HSE06": {"equal_mean_free_paths": {"field along a": 3.85, "field along b": 2.08, "field along c": -6.24, "mean": -0.104}, "equal_relaxation_times": {"field along a": 4.89, "field along b": 3.41, "field along c": -2.27, "mean": 2.01}}, "r²SCAN with spin–orbit coupling": {"equal_mean_free_paths": {"field along a": 3.46, "field along b": 2.53, "field along c": -5.4, "mean": 0.197}, "equal_relaxation_times": {"field along a": 3.45, "field along b": 2.44, "field along c": -3.1, "mean": 0.93}}}, "its_mean_for_equal_paths": {"sign": "The methods disagree on its sign.", "range_across_methods_1e-10_m3_C": 0.35, "as_percent_of_their_mean_size": 240.0, "equal_times_give_the_opposite_sign_in": ["HSE06"]}, "by_band_in_r²SCAN_for_equal_paths": {"about": "The bands near the Fermi level, upwards in energy, but for those with next to no part. Two that a screw axis sticks together on a face of the zone count as one.", "bands": [{"percent_of_the_conductivity": 47.6, "part_of_the_mean_Hall_coefficient_1e-10_m3_C": 4.05}, {"percent_of_the_conductivity": 52.4, "part_of_the_mean_Hall_coefficient_1e-10_m3_C": -3.95}]}, "magnetoresistance": {"about": "The rise of the resistivity in a field, in % and to no finer than 0.001, for equal paths. It depends only on the field times the path. A mean is over fields and currents along x, y and z. These values have no lab check.", "transverse_mean": {"r²SCAN": {"100 T nm": 0.77, "1000 T nm": 24.0}, "PBEsol": {"100 T nm": 0.77, "1000 T nm": 24.0}, "LAK": {"100 T nm": 0.78, "1000 T nm": 24.0}, "HSE06": {"100 T nm": 0.82, "1000 T nm": 29.0}, "r²SCAN with spin–orbit coupling": {"100 T nm": 1.0, "1000 T nm": 28.0}}, "longitudinal_mean": {"r²SCAN": {"100 T nm": 0.41, "1000 T nm": 11.0}, "PBEsol": {"100 T nm": 0.41, "1000 T nm": 12.0}, "LAK": {"100 T nm": 0.38, "1000 T nm": 11.0}, "HSE06": {"100 T nm": 0.37, "1000 T nm": 12.0}, "r²SCAN with spin–orbit coupling": {"100 T nm": 0.33, "1000 T nm": 8.9}}, "in_r²SCAN_at_100_T_nm": {"field along x": {"current along x": 0.58, "current along y": 0.44, "current along z": 1.5}, "field along y": {"current along x": 0.57, "current along y": 0.16, "current along z": 0.99}, "field along z": {"current along x": 0.83, "current along y": 0.34, "current along z": 0.47}}}, "Fermi_surface": {"r²SCAN": {"rho_lambda_1e-16_ohm_m2": {"along a": 32.1, "along b": 17.7, "along c": 26.8, "mean": 24.0}, "mean_speed_1e5_m_s": 4.46, "ballistic_conductance_1e15_S_m2": {"(001)": 0.265, "(100)": 0.255, "(010)": 0.368, "(110)": 0.341, "(101)": 0.282, "(011)": 0.364, "(111)": 0.341}}, "PBEsol": {"rho_lambda_1e-16_ohm_m2": {"along a": 30.5, "along b": 17.5, "along c": 26.8, "mean": 23.6}, "mean_speed_1e5_m_s": 4.16, "ballistic_conductance_1e15_S_m2": {"(001)": 0.268, "(100)": 0.267, "(010)": 0.373, "(110)": 0.348, "(101)": 0.288, "(011)": 0.371, "(111)": 0.347}}, "LAK": {"rho_lambda_1e-16_ohm_m2": {"along a": 32.6, "along b": 18.1, "along c": 27.6, "mean": 24.6}, "mean_speed_1e5_m_s": 4.48, "ballistic_conductance_1e15_S_m2": {"(001)": 0.257, "(100)": 0.25, "(010)": 0.36, "(110)": 0.334, "(101)": 0.277, "(011)": 0.356, "(111)": 0.333}}, "HSE06": {"rho_lambda_1e-16_ohm_m2": {"along a": 35.1, "along b": 20.4, "along c": 29.9, "mean": 27.1}, "mean_speed_1e5_m_s": 4.93, "ballistic_conductance_1e15_S_m2": {"(001)": 0.237, "(100)": 0.233, "(010)": 0.324, "(110)": 0.301, "(101)": 0.254, "(011)": 0.32, "(111)": 0.299}}, "r²SCAN with spin–orbit coupling": {"rho_lambda_1e-16_ohm_m2": {"along a": 32.5, "along b": 17.8, "along c": 27.7, "mean": 24.4}, "mean_speed_1e5_m_s": 4.4, "ballistic_conductance_1e15_S_m2": {"(001)": 0.256, "(100)": 0.25, "(010)": 0.365, "(110)": 0.338, "(101)": 0.277, "(011)": 0.36, "(111)": 0.336}}}, "at_0_K": {"Hall_coefficient_1e-10_m3_C": {"r²SCAN": {"equal_mean_free_paths": {"field along a": 3.32, "field along b": 2.18, "field along c": -5.29, "mean": 0.069}, "equal_relaxation_times": {"field along a": 3.49, "field along b": 2.33, "field along c": -3.12, "mean": 0.901}}}, "largest_change_of_a_component_with_finer_meshes_and_sheets_in_r²SCAN": {"equal_mean_free_paths": {"1e-10_m3_C": 0.01, "percent_of_the_largest_component": 0.2}, "equal_relaxation_times": {"1e-10_m3_C": 0.005, "percent_of_the_largest_component": 0.1}}}, "copper_calculated_likewise": {"Hall_coefficient_at_295_K_1e-10_m3_C": {"with_the_phonons'_scattering": {"r²SCAN": -0.399, "PBEsol": -0.389, "RPBE": -0.477}, "equal_mean_free_paths": {"r²SCAN": -0.357, "PBEsol": -0.358, "LAK": -0.35, "HSE06": -0.375}, "equal_relaxation_times": {"r²SCAN": -0.452, "PBEsol": -0.453, "LAK": -0.444, "HSE06": -0.472}}, "transverse_magnetoresistance_at_100_T_nm_percent": {"r²SCAN": 0.027, "PBEsol": 0.027, "LAK": 0.027, "HSE06": 0.028}}, "structure_in_r²SCAN": {"conventional_cell": {"lengths_A": [6.7523, 4.2191, 7.4917], "angles_deg": [90.0, 90.0, 90.0]}, "primitive_vectors_A": [[6.7523, 0.0, 0.0], [0.0, 4.2191, 0.0], [0.0, 0.0, 7.4917]], "fractional_sites": [["Lu", 0.0068, 0.25, 0.195], ["Lu", 0.4932, 0.75, 0.695], ["Lu", 0.9932, 0.75, 0.805], ["Lu", 0.5068, 0.25, 0.305], ["Rh", 0.1558, 0.25, 0.5652], ["Rh", 0.3442, 0.75, 0.0652], ["Rh", 0.8442, 0.75, 0.4348], ["Rh", 0.6558, 0.25, 0.9348], ["Ge", 0.2849, 0.25, 0.8912], ["Ge", 0.2151, 0.75, 0.3912], ["Ge", 0.7151, 0.75, 0.1088], ["Ge", 0.7849, 0.25, 0.6088]]}, "notes_on_the_results": {"doubts": ["In r²SCAN its bands' parts of the mean Hall coefficient for equal paths nearly cancel, so unequal scattering could change even its sign."]}, "run_times": ["r²SCAN relaxation of the crystal, with a search for lower electronic states, in our DFT code (12 atoms): 247 s on 32 vCPUs (Intel Xeon).", "r²SCAN Fermi sheets at 295 K, with their orbits in a magnetic field, in our DFT code (12 atoms): 174 s on 16 vCPUs (AMD EPYC 9755).", "r²SCAN Fermi sheets at 0 K, with their orbits in a magnetic field, in our DFT code, 2 runs (12 atoms): 26 to 198 s each on 16 vCPUs (AMD EPYC, Intel Xeon).", "PBEsol Fermi sheets at 295 K, with their orbits in a magnetic field, in our DFT code (12 atoms): 94 s on 16 vCPUs (AMD EPYC).", "LAK Fermi sheets at 295 K, with their orbits in a magnetic field, in our DFT code (12 atoms): 143 s on 16 vCPUs (AMD EPYC 9755).", "HSE06 Fermi sheets at 295 K, with their orbits in a magnetic field, in our DFT code (12 atoms): 205 s on 16 vCPUs (AMD EPYC).", "r²SCAN with spin–orbit coupling Fermi sheets at 295 K, with their orbits in a magnetic field, in our DFT code (12 atoms): 301 s on 16 vCPUs (Intel Xeon)."]}